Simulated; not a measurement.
{"material": "amorphous Ti₇₀Ca₂₄W₆", "nominal_atomic_percent": {"Ca": 24.0, "Ti": 70.0, "W": 6.0}, "how_its_cells_were_made": "The learned potential PET-MAD-S 1.6 cooled 6 melts of about 100 atoms (starting temperature 1700 to 1800 K) at 19 to 20 K/ps, with its pressure corrected to DFT's, to 45% of their starting temperature, and then to 300 K in a few ps. VASP, in r²SCAN at one k-point, without spin, then relaxed each glass's atoms and volume at 0 K. So fast a quench leaves more disorder than a real glass has, and the composition may really crystallise or unmix.", "caution": "Some of these results are doubtful; see the notes after them.", "cell": "Number 4 of 6. One cell's values scatter about the glass's.", "atoms_in_the_cell": {"Ca": 24, "Ti": 70, "W": 6}, "structure": {"method": "A learned potential's quench, relaxed in r²SCAN by VASP.", "cubic_cell_side_angstrom": 13.213, "positions_angstrom": {"Ca": [[2.12, 8.27, 6.23], [6.83, 8.01, 3.14], [8.2, 10.97, 7.99], [2.25, 10.51, 11.76], [0.21, 7.08, 8.9], [11.67, 9.42, 10.94], [5.89, 7.85, 6.68], [4.2, 11.26, 8.17], [11.4, 9.54, 7.24], [3.78, 7.55, 9.66], [9.43, 12.2, 11.32], [2.97, 11.29, 2.22], [8.42, 7.87, 9.5], [12.7, 9.41, 3.87], [12.73, 11.79, 1.21], [9.63, 9.21, 0.83], [5.32, 7.52, 13.17], [9.14, 10.78, 4.47], [9.59, 0.51, 1.38], [6.58, 11.39, 1.54], [5.49, 11.34, 4.99], [0.92, 7.15, 12.86], [6.2, 10.49, 11.29], [2.97, 7.89, 2.94]], "Ti": [[4.1, 4.24, 9.0], [4.6, 3.03, 0.39], [7.55, 0.67, 4.24], [2.58, 5.25, 7.06], [6.37, 5.27, 9.95], [2.24, 0.62, 6.61], [12.47, 1.66, 5.87], [12.2, 1.37, 8.66], [10.37, 0.12, 6.76], [1.5, 2.76, 4.86], [2.11, 1.08, 1.89], [8.49, 3.17, 3.31], [8.95, 4.21, 10.07], [10.83, 2.2, 11.15], [12.09, 6.59, 5.57], [6.76, 2.84, 8.44], [6.74, 4.57, 12.58], [4.05, 4.87, 11.7], [9.14, 1.35, 9.05], [8.13, 1.93, 11.39], [3.27, 3.29, 2.84], [13.02, 12.31, 6.83], [1.59, 2.71, 8.25], [4.14, 13.07, 10.8], [9.71, 4.13, 12.8], [10.9, 6.28, 0.6], [1.96, 11.29, 5.56], [5.53, 1.17, 6.24], [8.18, 5.06, 7.47], [12.82, 1.65, 2.98], [1.47, 0.05, 9.32], [12.62, 6.32, 2.82], [3.04, 5.26, 1.16], [10.16, 6.8, 3.45], [0.36, 2.19, 10.87], [5.71, 4.89, 2.05], [12.51, 1.86, 0.19], [3.92, 0.39, 0.07], [4.07, 1.32, 8.62], [7.34, 2.72, 0.99], [5.79, 3.07, 4.11], [10.42, 3.12, 7.38], [1.54, 0.36, 12.49], [10.91, 6.03, 11.09], [6.52, 0.31, 9.51], [1.38, 5.47, 4.47], [3.6, 0.8, 4.24], [1.89, 3.14, 13.11], [5.54, 2.61, 10.94], [9.22, 7.23, 5.96], [12.56, 4.4, 12.59], [5.45, 1.05, 2.25], [8.5, 6.47, 12.32], [11.01, 3.85, 2.0], [11.98, 4.1, 9.53], [11.71, 12.64, 4.32], [5.66, 4.75, 6.7], [7.39, 5.4, 4.54], [0.93, 10.66, 8.65], [12.63, 12.79, 11.26], [8.08, 2.77, 5.92], [10.55, 5.97, 8.1], [8.44, 5.4, 1.7], [6.38, 0.54, 12.64], [10.23, 1.73, 4.43], [0.59, 4.09, 2.03], [13.02, 4.35, 6.88], [9.95, 4.73, 5.2], [1.58, 4.6, 10.29], [4.22, 5.27, 4.5]], "W": [[11.87, 12.07, 9.02], [2.97, 2.37, 10.8], [12.31, 4.04, 4.37], [3.73, 3.09, 6.18], [7.72, 0.49, 7.02], [1.03, 13.16, 4.25]]}}, "density": {"method": "The volume that VASP's r²SCAN gave after the learned potential's quench.", "known_error": "Against 31 measured amorphous metals it was 3% high on average, and its root-mean-square error in a change was 9%.", "g_per_cm3": 3.9}, "resistivity": {"method": "Calculated by the Kubo–Greenwood formula, in r²SCAN without spin, by our plane-wave PAW DFT code, at 500 eV on a shifted 3×3×3 mesh. The formula's delta function is broadened to a half-width of 0.1 eV at 1/e of its height. The conductivity is averaged over the axes. The structure is VASP's relaxed one, with no thermal motion, so the temperature enters only by the Fermi function. Spin–orbit coupling, localisation beyond the cell, and a real sample's impurities, voids and surfaces are left out.", "known_error": "It narrowly missed our bar on 93 measured amorphous metals with under 40% of Mn, Fe and Co. It was about 10% low on average, and the root-mean-square error of the logarithm was 26% (32% among films), against 53% for one constant. By a split made afterwards, the 71 that are based on transition metals give 21% against 28%, with 83% of clearly different pairs in the right order, where our bar is 85%. All ten that measure over 300 µΩ cm came out at 0.4 to 0.7 of that. Only one of the 93 held nitrogen, and none was a boride or phosphide of an early transition metal.", "cautions": ["Some of these results are doubtful; see the notes after them."], "at_300_k_microohm_cm": 213.0, "at_other_broadenings_microohm_cm": {"0.05 eV": 208.0, "0.2 eV": 211.0, "0.4 eV": 198.0}, "notes_on_the_results": {"cautions": ["In this cell, the program found no broadening at which the conductivity is level at 300 K.", "The ten checked alloys that were calculated at over 200 µΩ cm came out at 0.5 to 1.4 of their measured values, and mostly too low."]}}, "density_of_states": {"method": "Our sums over the same levels, in r²SCAN without spin, by our plane-wave PAW DFT code, each broadened by exp(−x²/s²) with s = 0.15 eV, and counting both spins.", "known_error": "It wasn't checked against measurements. A measured Sommerfeld coefficient is larger than the bare one, by the electrons' coupling to vibrations and spins.", "at_the_fermi_level_per_ev_and_atom": 1.2}, "notes_on_the_results": {"caution": ["Some or all of this alloy's cells have partly unmixed, into domains about as wide as a cell. So the values can depend on the cell's size, and needn't be a uniform glass's."]}, "run_times": ["r²SCAN ground state and Kubo–Greenwood sums in our DFT code (100 atoms): 475 s on 16 vCPUs (AMD EPYC)."]}